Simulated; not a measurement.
{"formula": "Hf3CP", "space_group": "Cmcm", "property": "plasma frequency and Fermi velocity", "method": {"name": "r²SCAN", "program": "The DFT code and BoltzTraP2 26.3.1", "known_error": "In our tests on 28 metals, its plasma frequencies missed the measured ones by 13% in the median and were mostly too high, most of all in the magnets Fe and FeSn, at 1.7 and 2.6 times the measured."}, "notes": ["BoltzTraP2 interpolated the bands from 238 irreducible k-points. The sums over the Fermi surface are at 300 K, without spin–orbit coupling. The plasma frequency is Drude's, unscreened. All electrons are taken to have one mean free path λ, which isn't calculated. Correlations that make electrons heavier are left out."], "values": {"plasma_frequency_eV": 3.35, "rms_fermi_velocity_1e5_m_per_s": 4.53, "resistivity_times_mean_free_path_1e-16_ohm_m2": 20.6, "lowest_plasma_frequency_eV": 2.88, "highest_plasma_frequency_eV": 4.12, "resistivity_times_mean_free_path_along_best_axis_1e-16_ohm_m2": 14.1, "resistivity_times_mean_free_path_along_worst_axis_1e-16_ohm_m2": 27.6}, "structure": {"cell": {"a": 3.411, "b": 10.898, "c": 8.543}, "sites": [["Hf", "4c", 0, 0.064, 0.25], ["Hf", "8f", 0, 0.367, 0.059], ["C", "4a", 0, 0, 0], ["P", "4c", 0, 0.7456, 0.25]], "relaxed_in": "r²SCAN", "starting_structure": "a calculated one, made by putting other elements into a structure from the Materials Project or the Crystallography Open Database and relaxing it with the learned potential PET-OMat"}, "ground_state": {"method": "r²SCAN", "program": "dft", "energy_above_hull_meV_per_atom": 0, "magnetic_order": "none"}, "notes_on_the_results": {"notes": ["The plasma frequency is 4.12 eV along a, 2.91 along c and 2.88 along b, with a root mean square of 3.35. On their own k-mesh, these sums have 0.33 states per eV and atom at the Fermi level.", "The resistivity times λ is 14.1 × 10⁻¹⁶ Ω m² along a, 26.0 along b and 27.6 along c, with a harmonic mean of 20.6."]}, "run_times": {"this_property": ["r²SCAN single point with band energies, 3 runs (10 atoms, 288 k-points): from 8 s (bands at 96 k-points) to 19 s (bands at 320 k-points) on 16 vCPUs (AMD EPYC), summing to 40 s.", "BoltzTraP2, band interpolation and Boltzmann transport, 2 runs (10 atoms, 5 bands): 4 s (96 irreducible k-points) and 4 s (238 irreducible k-points) on 4 vCPUs (AMD EPYC).", "Together these used 11 vCPU-minutes."]}}